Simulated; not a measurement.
{"formula": "MgCrF5", "space_group": "P2_12_12_1", "property": "electric field gradients and quadrupole couplings", "method": {"name": "r²SCAN+U (U = 1 eV on Cr)", "program": "dft", "known_error": "In our tests on 74 crystals, none a known magnet or with a U, 83 quadrupole couplings lay typically 10% from the measured ones, but small ones can be far off, and in four salts with nearly degenerate d orbitals Fe's Mössbauer splittings were mostly 1.6 to 3 times too large."}, "notes": ["The gradients are for atoms at rest. Vzz is the tensor's principal value of largest size. A coupling is the size of eQVzz/h, for the isotope's tabulated quadrupole moment Q (Stone, IAEA, INDC(NDS)-0833, 2021). A site's number counts its element's sites in the structure's order.", "The gradients are those of the magnetic state, whose order, uneven filling of the orbitals or slight distortion can give a site a gradient or an asymmetry that the structure's symmetry forbids. Where it makes a site's atoms differ, the largest is given. An NQR line leaves out the hyperfine field of that order, which would split it.", "The remaining notes are on the crystal's structure and ground state.", "In our tests on five chlorides and bromides, the gap in r²SCAN with a U was up to 1.5 eV too narrow. We have tested no fluoride, whose gap may be several eV too narrow.", "r²SCAN+U can choose the wrong magnetic order, or give one to a crystal that really has none."], "caution": "Some of these results are doubtful; see the notes after them.", "structure": {"cell": {"a": 4.754, "b": 5.442, "c": 12.291}, "sites": [["Mg", "4a", 0.2451, 0.1604, 0.1128], ["Cr", "4a", 0.2414, 0.8487, 0.8974], ["F", "4a", 0.071, 0.5511, 0.8631], ["F", "4a", 0.0717, 0.8438, 0.0471], ["F", "4a", 0.0716, 0.5326, 0.6405], ["F", "4a", 0.0868, 0.8482, 0.4516], ["F", "4a", 0.1008, 0.1216, 0.2592]], "relaxed_in": "r²SCAN+U (U = 1 eV on Cr)", "starting_structure": "a guess, made by putting other elements into another crystal's structure, and relaxing or resizing it with learned potentials"}, "values": {"sites": {"Mg": {"Vzz_1e21_V_per_m2": -0.47, "asymmetry": 0.2, "Vzz_axis": "at 44° to its shortest bond (to F)", "isotope": "25Mg", "quadrupole_coupling_size_MHz": 2.26, "highest_NQR_line_MHz": 0.673}, "Cr": {"Vzz_1e21_V_per_m2": -1.7, "asymmetry": 0.25, "isotope": "53Cr", "quadrupole_coupling_size_MHz": 6.16, "highest_NQR_line_MHz": 3.11}, "F1": {"Vzz_1e21_V_per_m2": 11.0, "asymmetry": 0.15}, "F2": {"Vzz_1e21_V_per_m2": -8.82, "asymmetry": 0.89}, "F3": {"Vzz_1e21_V_per_m2": 11.1, "asymmetry": 0.13}, "F4": {"Vzz_1e21_V_per_m2": -7.59, "asymmetry": 0.85}, "F5": {"Vzz_1e21_V_per_m2": 11.0, "asymmetry": 0.21}}}, "ground_state": {"method": "r²SCAN+U", "program": "dft", "energy_above_hull_meV_per_atom": 43, "magnetic_order": "ferromagnetic", "kind_of_order_is_decided_in_this_method": false}, "notes_on_the_results": {"notes": ["Where the asymmetry is near 1, Vzz's sign and axis say little.", "The remaining notes are on the crystal's structure and ground state.", "The magnetic order is undecided, since the lowest states are too close to rank with confidence.", "The gap depends on the order: in r²SCAN+U and on the same k-points, another state, with opposed spins and no net moment, has a gap that is 0.09 eV wider."]}, "run_times": {"this_property": ["r²SCAN+U single point with electric field gradients (28 atoms, 120 k-points, spin-polarised): 38 s on 16 vCPUs (AMD EPYC)."]}}